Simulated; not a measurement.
{"formula": "Rb3LaSm2S6", "space_group": "C2/m", "property": "band gap", "method": {"name": "HSE06, without phonons or spin–orbit coupling", "program": "our DFT code", "known_error": "In our tests on six semiconductors with 4f electrons in the core, HSE06's gap was narrower than the measured one, mostly an edge of absorption, by 0.35 eV on average and by up to 0.6."}, "notes": ["HSE06's band edges were sought on its k-mesh, at points where the ground state's bands lie at or near their edges, and where its own levels pointed to a narrower gap. So a place that symmetry doesn't fix is usually taken from those bands, and is only rough.", "Real 4f levels can lie within the gap, and absorb light below it.", "Coordinates of k are in the reciprocal axes of the conventional cell.", "The remaining notes are on the crystal's structure and ground state.", "Sm is calculated as trivalent, with its 4f electrons held in the core, so their moment and levels are left out. Its PAW file is pslibrary's, regenerated with an added f projector that was set by agreement with VASP.", "Sm's empty 4f level may really lie below the conduction band, and narrow the gap."], "values": {"band_gap_eV": 3.26, "gap_type": "indirect", "valence_top_at": "Γ", "conduction_bottom_at": "zone-boundary point k = (0, 1, 0)", "least_direct_gap_eV": 3.53, "least_direct_gap_at": "near k = (0.51, 0.34, −0.45)"}, "structure": {"cell": {"a": 7.252, "b": 12.56, "c": 7.991, "beta": 107.62}, "sites": [["Rb", "2a", 0, 0, 0], ["Rb", "4g", 0, 0.3343, 0], ["La", "2d", 0, 0.5, 0.5], ["Sm", "4h", 0, 0.1667, 0.5], ["S", "4i", 0.2255, 0, 0.6986], ["S", "8j", 0.2367, 0.3296, 0.6987]], "relaxed_in": "r²SCAN+rVV10", "starting_structure": "a calculated one from the Alexandria database"}, "ground_state": {"method": "r²SCAN+rVV10", "program": "our DFT code", "energy_above_hull_meV_per_atom": 2, "band_gap_eV": 2.68, "magnetic_order_without_4f_moments": "none"}, "run_times": {"this_property": ["Our DFT code, HSE06 single point with band energies (12 atoms, 30 k-points, bands at 5 k-points): 2.8 min on 16 vCPUs (Intel Xeon)."]}}